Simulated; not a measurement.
{"formula": "Sc9MgZr2", "space_group": "P4/mmm", "property": "magnetic moments under pressure", "method": {"name": "r²SCAN, from cells of slightly less and more volume with the shape and atoms relaxed, at 0 K", "program": "dft", "known_error": "In our tests of r²SCAN on three strongly magnetic metals, the net moment's fall with pressure was within 12% of the measured one in two of them, but three times too small in YFe₂, and in 29 crystals whose d ln m/d ln V was 1 or more, another meta-GGA found no magnetic order in half, and typically differed by a factor of two in the rest."}, "notes": ["The remaining notes are on the crystal's structure and ground state.", "r²SCAN can give a metal moments that are too large, or that the real one lacks, and can choose the wrong order."], "caution": "The crystal's structure or ground state is in some doubt; see the notes after the results.", "values": {"log_moment_slope_with_log_volume": 1.8, "hydrostatic_bulk_modulus_GPa": 57.0}, "structure": {"cell": {"a": 4.647, "c": 13.584}, "sites": [["Sc", "1a", 0, 0, 0], ["Sc", "2e", 0, 0.5, 0.5], ["Sc", "2g", 0, 0, 0.3321], ["Sc", "4i", 0, 0.5, 0.1708], ["Mg", "1c", 0.5, 0.5, 0], ["Zr", "2h", 0.5, 0.5, 0.3341]], "relaxed_in": "r²SCAN", "starting_structure": "a calculated one from the Alexandria database"}, "ground_state": {"method": "r²SCAN", "program": "dft", "energy_above_hull_meV_per_atom": 66, "magnetic_order": "ferrimagnetic", "kind_of_order_is_decided_in_this_method": false}, "notes_on_the_results": {"notes": ["With 2% less and more volume (steps of 0.02 in ln V), and the shape and atoms relaxed, in the same magnetic order, the pressure changes by +1.17 and −1.11 GPa, which is a bulk modulus of 57.0 GPa. Each 1% of volume changes a by 0.35% and c by 0.30%.", "The integral of the spin density's size, which is 0.53 μB per atom, changes by −3.88% when squeezed and by +3.31% when stretched, so d ln m/d ln V is 1.80. The net moment changes by +0.022 and −0.021 μB per formula unit.", "The remaining notes are on the crystal's structure and ground state.", "The magnetic order is undecided, since the lowest states are too close to rank with confidence."]}, "run_times": {"this_property": ["r²SCAN relaxation in a fixed cell, 5 runs (12 atoms, 324 k-points, spin-polarised): from 50 s to 56 s (both of those: 3 steps) on 16 vCPUs (Intel Xeon), summing to 4.3 min."]}}